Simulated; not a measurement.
{"material": "amorphous SiO₂/largely crystalline HfO₂ with an oxide layer of 75% Sc and 25% P", "family": "dipole layers between amorphous silica and largely crystalline hafnia", "design": {"dopant": "P", "codopant": "Sc", "share": 75}, "added_cations_1e14_per_cm2": {"P": 1.81, "Sc": 5.44}, "method": "Learned potentials made this structure. NEP89 quenched the two films, and PET-MAD relaxed them, and then, with every mass set to 25 u, melted the middle of the stack at 5000 K, held it at 3200 K for 4.5 ps, cooled it to 1400 K in 9 ps and then to 100 K, and relaxed it. r²SCAN at 500 eV (PAW, Γ point, dipole correction) then relaxed it for up to 12 steps, towards 0.12 eV/Å. Atoms tagged 0 stayed where the potentials put them, and those tagged 2 moved as one body. The undoped stacks' and crystalline oxides' values were calculated beforehand in the DFT code, with the same PAW files. A threshold shift is the vacuum step of a blank, which is the same stack with a layer of HfO₂, less this stack's. In trials with P alone, no chain of bonds joined the silica to the hafnia in 3 of 16 cells. The shift of such a cell is that of two separate faces with the oxide between them, and not of a bonded gate stack.", "check_against_measurements": "This method missed its check: for six elements, differences between mean shifts were 0.32 V off, where 0.25 was allowed and predicting no change gives 0.44. That supports a large change's direction, and not its size. The other quantities are unchecked. No measured shift was compared for P. Measured with Sc alone, in other stacks: −0.05 V for a whole film of its oxide, with fixed charge taken out (Adachi et al., ECS Transactions 11(4), 157, 2007).", "limits": "There is no silicon channel, gate metal or fixed charge, and the layer was put at the interface by hand. The potentials have no explicit long-range electrostatics. PET-MAD's energies favour large dipoles more than r²SCAN's do, so it probably exaggerates differences between layers. The slab's free faces can set its gap. The melt's height is fixed by an assumed volume for each oxide, which the added thickness mostly repeats.", "note": "This is one small glass. Its step scatters from glass to glass by 0.6 to 1.2 V, depending on the layer, so only the mean of many is a prediction. A state's shares are as the DFT code divides it among the atoms, and another division would give other shares.", "zero_of_the_shifts": "The blank only adds HfO₂ to HfO₂, which should shift nothing, yet its vacuum step lies 0.26 ± 0.05 V from that of the stack with no layer, for an unknown cause. So the zero of these shifts is unsure by about that much, and those from the blank were mostly more negative than the measured ones. This layer's mean shift is negative from the blank and positive from the stack with no layer, so the calculation doesn't show which way it moves a threshold.", "threshold_shift_of_all_cells_V": {"mean": -0.219, "standard_error": 0.077, "cells": 128, "mean_from_the_stack_with_no_layer": 0.046}, "r2SCAN": {"vacuum_step_hafnia_less_silica_eV": -1.514, "slab_gap_eV": 4.063, "highest_filled_state_shares": {"O": 0.94, "Si": 0.02, "Hf": 0.02, "Sc": 0.02, "P": 0.0}, "lowest_empty_state_shares": {"O": 0.4, "Si": 0.0, "Hf": 0.57, "Sc": 0.03, "P": 0.0}, "threshold_shift_V": 0.247, "largest_force_left_eV_per_angstrom": 0.1, "dopants": {"P": {"effective_coordination_number": 3.98, "oxygen_bond_angstrom": 1.534, "share_of_its_oxygens_on_Si": 0.12, "share_of_its_oxygens_on_Hf": 0.25}, "Sc": {"effective_coordination_number": 4.67, "oxygen_bond_angstrom": 2.051, "share_of_its_oxygens_on_Si": 0.33, "share_of_its_oxygens_on_Hf": 0.56}}, "Si_O_Si_bridges": 44, "oxygens_on_one_Si": 8, "O_O_bonds": 0}, "structure_from_the_learned_potentials": {"cell_angstrom": [10.5, 10.5, 29.0], "elements": "O O Si O O O O O O Si Si O Si Si Si O O O Si O O O Si O O O Si Si O O Si O O O Si O Si O O Si O O O O O Si O Si O Si Si O O Si Si Si O O O O O Si O O O O Si Si O O O O Hf O O Hf Hf O O Hf O O O Hf O O O O O O O O O Hf O O O Hf Hf O O Hf O Hf O O Hf O Hf O Hf O O O Hf O Hf Hf O O O O O Hf Hf O Hf Hf Hf Hf O O O O O O Hf O O O O Hf O O Sc O Sc O O Sc Sc Sc O O Sc O O O O P O O P O O O", "tags": "0111101110000010111110111110000101101110001000100110001101101110110101012112212111112221121122221122211112222121211112222211211211111122112222221111111111111111111111", "positions_angstrom": [[4.499, 5.243, 8.074], [1.797, 2.202, 9.686], [2.241, 4.553, 12.651], [4.542, 9.538, 12.321], [2.055, 1.535, 14.51], [5.368, 9.921, 7.904], [10.122, 8.8, 12.72], [9.25, 0.867, 9.551], [0.098, 6.649, 9.64], [0.792, 3.009, 8.725], [7.914, 2.068, 6.45], [8.447, 5.785, 8.584], [2.76, 0.124, 5.71], [0.438, 2.083, 5.94], [9.012, 6.994, 9.569], [2.792, 8.955, 5.297], [1.458, 6.862, 15.097], [8.768, 8.502, 8.905], [1.424, 6.48, 10.52], [7.526, 8.733, 13.457], [0.221, 9.417, 10.242], [0.823, 3.657, 5.555], [3.524, 10.159, 11.273], [3.798, 1.27, 11.094], [8.215, 9.725, 11.15], [5.576, 3.391, 11.744], [2.908, 2.537, 10.768], [3.788, 9.513, 8.098], [1.086, 4.467, 8.006], [6.609, 2.054, 5.445], [2.963, 7.455, 6.128], [5.127, 5.781, 10.64], [4.731, 3.863, 5.82], [3.606, 3.831, 10.109], [3.994, 5.304, 9.568], [4.02, 1.155, 5.292], [1.195, 5.336, 15.446], [1.696, 7.694, 11.53], [6.074, 1.243, 9.889], [8.201, 5.135, 7.127], [9.337, 1.757, 5.697], [6.716, 5.608, 6.558], [8.542, 7.189, 11.175], [8.079, 3.522, 7.154], [2.84, 0.066, 7.329], [6.01, 0.874, 8.32], [1.316, 5.216, 11.525], [5.057, 2.26, 5.978], [9.622, 5.495, 6.356], [9.337, 2.136, 10.608], [5.232, 4.93, 12.017], [3.342, 8.028, 7.605], [1.396, 0.926, 5.25], [5.08, 5.308, 6.545], [0.869, 9.065, 11.667], [8.533, 8.536, 12.203], [7.493, 1.018, 7.641], [10.139, 1.864, 11.983], [3.77, 5.067, 12.819], [1.676, 6.366, 6.144], [2.722, 6.274, 9.608], [6.438, 2.045, 11.301], [10.006, 3.281, 9.655], [4.261, 6.503, 5.747], [3.51, 9.57, 9.73], [5.521, 5.816, 15.177], [0.707, 5.04, 6.494], [9.195, 9.794, 9.853], [0.707, 1.94, 7.522], [2.262, 2.984, 12.218], [5.08, 1.998, 7.591], [6.411, 1.103, 12.57], [9.125, 4.535, 22.211], [6.05, 4.714, 20.037], [2.414, 9.941, 15.733], [3.873, 1.948, 23.317], [7.373, 1.949, 23.319], [9.502, 7.086, 19.449], [5.622, 5.897, 23.692], [8.932, 0.832, 16.403], [7.855, 2.441, 17.24], [0.63, 8.527, 17.542], [9.282, 9.884, 20.086], [7.385, 0.306, 19.601], [0.369, 8.671, 21.935], [9.126, 3.093, 23.741], [3.873, 8.671, 21.932], [7.452, 10.302, 17.709], [4.02, 6.846, 17.516], [3.877, 5.949, 21.733], [9.701, 2.311, 15.238], [2.295, 1.842, 19.554], [7.368, 8.67, 21.934], [9.118, 9.783, 22.218], [7.371, 5.951, 21.733], [9.119, 0.649, 23.691], [2.136, 4.678, 20.151], [0.279, 5.428, 19.656], [5.621, 9.787, 22.221], [7.378, 3.42, 21.925], [2.122, 3.09, 23.734], [0.125, 1.638, 19.622], [5.517, 7.235, 19.516], [4.378, 4.914, 16.558], [8.903, 4.691, 20.124], [0.374, 5.951, 21.732], [5.626, 4.537, 22.21], [5.622, 0.652, 23.698], [0.37, 7.194, 23.321], [4.482, 10.203, 17.864], [3.872, 7.195, 23.321], [2.15, 9.763, 20.038], [9.117, 8.339, 23.746], [7.624, 4.984, 17.884], [7.654, 8.538, 15.624], [10.344, 0.787, 17.935], [7.422, 6.382, 19.356], [0.372, 1.948, 23.315], [2.121, 5.895, 23.688], [3.876, 3.419, 21.923], [2.122, 0.648, 23.688], [0.369, 0.7, 21.732], [7.252, 7.655, 17.586], [7.288, 3.381, 19.134], [7.368, 7.195, 23.322], [1.288, 4.442, 13.992], [0.418, 8.62, 19.379], [2.121, 9.782, 22.216], [5.322, 8.363, 17.645], [3.681, 6.143, 19.541], [5.614, 9.944, 20.159], [5.269, 3.217, 16.53], [2.812, 1.7, 16.888], [0.355, 3.516, 18.72], [3.879, 0.7, 21.734], [2.121, 8.338, 23.744], [3.776, 0.434, 19.578], [1.755, 7.006, 19.488], [7.369, 0.701, 21.735], [0.374, 3.42, 21.921], [5.618, 8.342, 23.75], [2.125, 4.534, 22.21], [9.122, 5.897, 23.69], [5.624, 3.095, 23.736], [5.852, 1.315, 16.757], [3.916, 4.469, 18.478], [8.653, 4.009, 16.21], [2.411, 4.589, 16.29], [7.852, 6.613, 14.86], [2.314, 3.255, 18.16], [5.779, 10.235, 13.728], [0.897, 8.671, 15.682], [6.396, 5.687, 12.904], [2.007, 10.155, 11.985], [0.482, 2.339, 13.669], [4.425, 0.833, 15.166], [10.325, 5.048, 16.206], [5.695, 8.73, 15.697], [7.437, 4.211, 14.632], [2.924, 0.877, 15.585], [5.954, 1.808, 19.068], [7.183, 0.391, 15.329], [6.821, 5.575, 14.407], [8.63, 2.003, 19.835], [9.481, 9.48, 15.632], [7.88, 2.698, 10.972]]}, "structure_after_r2SCAN": {"cell_angstrom": [10.5, 10.5, 29.0], "elements": "O O Si O O O O O O Si Si O Si Si Si O O O Si O O O Si O O O Si Si O O Si O O O Si O Si O O Si O O O O O Si O Si O Si Si O O Si Si Si O O O O O Si O O O O Si Si O O O O Hf O O Hf Hf O O Hf O O O Hf O O O O O O O O O Hf O O O Hf Hf O O Hf O Hf O O Hf O Hf O Hf O O O Hf O Hf Hf O O O O O Hf Hf O Hf Hf Hf Hf O O O O O O Hf O O O O Hf O O Sc O Sc O O Sc Sc Sc O O Sc O O O O P O O P O O O", "tags": "0111101110000010111110111110000101101110001000100110001101101110110101012112212111112221121122221122211112222121211112222211211211111122112222221111111111111111111111", "positions_angstrom": [[4.499, 5.243, 8.074], [1.854, 2.188, 9.612], [2.278, 4.336, 12.732], [4.607, 9.274, 12.147], [2.576, 1.172, 14.347], [5.368, 9.921, 7.904], [10.256, 8.534, 12.606], [9.233, 0.758, 9.509], [0.201, 6.524, 9.695], [0.792, 3.009, 8.725], [7.914, 2.068, 6.45], [8.447, 5.785, 8.584], [2.76, 0.124, 5.71], [0.438, 2.083, 5.94], [9.124, 6.898, 9.543], [2.792, 8.955, 5.297], [1.754, 6.099, 15.015], [8.912, 8.405, 8.884], [1.512, 6.343, 10.599], [7.63, 8.268, 13.337], [0.343, 9.393, 10.189], [0.823, 3.657, 5.555], [3.562, 10.026, 11.237], [3.853, 1.118, 11.046], [8.353, 9.528, 11.158], [5.607, 3.152, 11.838], [3.02, 2.403, 10.656], [3.788, 9.513, 8.098], [1.086, 4.467, 8.006], [6.609, 2.054, 5.445], [2.963, 7.455, 6.128], [5.185, 5.586, 10.743], [4.731, 3.863, 5.82], [3.84, 3.609, 10.005], [4.106, 5.143, 9.599], [4.02, 1.155, 5.292], [1.42, 4.628, 15.513], [1.891, 7.657, 11.437], [6.115, 1.196, 9.885], [8.201, 5.135, 7.127], [9.337, 1.757, 5.697], [6.716, 5.608, 6.558], [8.602, 6.969, 11.103], [8.079, 3.522, 7.154], [2.84, 0.066, 7.329], [6.01, 0.874, 8.32], [1.363, 5.2, 11.748], [5.057, 2.26, 5.978], [9.622, 5.495, 6.356], [9.391, 1.995, 10.592], [5.3, 4.697, 12.101], [3.342, 8.028, 7.605], [1.396, 0.926, 5.25], [5.08, 5.308, 6.545], [0.974, 8.963, 11.593], [8.67, 8.262, 12.128], [7.493, 1.018, 7.641], [10.277, 1.576, 11.865], [3.839, 4.798, 12.938], [1.676, 6.366, 6.144], [2.77, 6.005, 9.693], [6.522, 1.878, 11.335], [10.025, 3.205, 9.692], [4.261, 6.503, 5.747], [3.453, 9.498, 9.695], [6.004, 5.112, 15.286], [0.707, 5.04, 6.494], [9.29, 9.695, 9.835], [0.707, 1.94, 7.522], [2.345, 2.844, 12.085], [5.08, 1.998, 7.591], [6.529, 0.824, 12.508], [9.403, 3.406, 21.814], [6.302, 3.605, 19.721], [2.471, 9.378, 15.274], [4.152, 0.819, 22.919], [7.652, 0.82, 22.921], [9.742, 6.042, 19.145], [5.901, 4.768, 23.294], [9.343, 0.135, 16.063], [8.194, 1.647, 16.918], [0.777, 7.626, 17.188], [9.544, 8.81, 19.703], [7.682, -0.754, 19.205], [0.648, 7.543, 21.538], [9.404, 1.964, 23.343], [4.151, 7.542, 21.534], [7.925, 9.415, 17.284], [4.212, 5.867, 17.256], [4.155, 4.82, 21.335], [10.12, 1.694, 15.028], [2.526, 0.823, 19.296], [7.646, 7.541, 21.536], [9.396, 8.655, 21.821], [7.649, 4.822, 21.335], [9.397, -0.48, 23.293], [2.387, 3.609, 19.721], [0.507, 4.386, 19.142], [5.899, 8.658, 21.824], [7.656, 2.292, 21.527], [2.4, 1.961, 23.337], [0.399, 0.607, 19.292], [5.711, 6.134, 19.288], [4.658, 3.975, 16.25], [9.19, 3.602, 19.743], [0.652, 4.822, 21.334], [5.904, 3.408, 21.812], [5.9, -0.477, 23.3], [0.648, 6.065, 22.924], [4.601, 9.155, 17.544], [4.15, 6.066, 22.924], [2.416, 8.683, 19.664], [9.396, 7.21, 23.348], [7.851, 4.09, 17.603], [7.868, 8.015, 15.573], [10.692, -0.146, 17.556], [7.664, 5.426, 19.09], [0.65, 0.819, 22.917], [2.399, 4.766, 23.29], [4.154, 2.29, 21.525], [2.4, -0.48, 23.29], [0.648, -0.429, 21.334], [7.499, 6.881, 17.553], [7.606, 2.39, 18.822], [7.646, 6.066, 22.925], [1.305, 3.871, 13.994], [0.66, 7.552, 19.029], [2.399, 8.653, 21.818], [5.51, 7.374, 17.479], [3.917, 5.093, 19.195], [5.9, 8.849, 19.71], [5.625, 2.348, 16.047], [3.264, 0.826, 16.72], [0.605, 2.44, 18.37], [4.157, -0.429, 21.336], [2.399, 7.209, 23.346], [3.974, -0.584, 19.211], [1.97, 5.94, 19.077], [7.647, -0.428, 21.337], [0.652, 2.291, 21.523], [5.897, 7.213, 23.352], [2.403, 3.405, 21.812], [9.4, 4.768, 23.292], [5.902, 1.966, 23.338], [6.149, 0.501, 16.454], [4.3, 3.439, 18.138], [8.99, 3.277, 16.001], [2.636, 3.728, 16.148], [8.222, 6.13, 14.732], [2.606, 2.308, 17.953], [6.052, 9.737, 13.44], [1.111, 7.954, 15.36], [6.55, 5.354, 12.938], [2.054, 10.088, 12.018], [0.887, 1.77, 13.442], [4.722, -0.047, 14.936], [10.653, 4.415, 16.497], [5.937, 7.903, 15.599], [7.916, 3.734, 14.358], [3.24, 0.195, 15.308], [6.292, 0.771, 18.647], [7.454, -0.289, 15.072], [7.202, 5.072, 14.339], [8.902, 0.927, 19.489], [9.783, 8.828, 15.255], [7.961, 2.557, 11.051]]}, "run_times": ["melt and quench of 2 cells with the learned potential PET-MAD, 64 runs (166 atoms): 2,189 to 5,757 s each on 4 vCPUs (AMD EPYC, Intel Xeon).", "r²SCAN relaxation, 128 runs (166 atoms): 149 to 872 s each on 16 vCPUs (AMD EPYC, Intel Xeon).", "HSE06 single point, 4 runs (166 atoms): 520 to 951 s each on 16 vCPUs (AMD EPYC, Intel Xeon)."]}